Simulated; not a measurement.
{"material": "amorphous Si₅₅Ca₃₇Ti₈ oxide", "family": "silicate glasses and oxynitrides", "design": {"base": "Si", "second": "Ca", "second_percent": 37, "third": "Ti", "third_percent": 8, "fourth": null, "fourth_percent": 0, "nitrogen": 0}, "nominal_atomic_percent": {"Ca": 14.07, "O": 61.98, "Si": 20.91, "Ti": 3.04}, "method": "The learned potential PET-MAD-S 1.6 cooled 6 melts of about 100 atoms (starting temperature 3700 to 4000 K) at 82 to 89 K/ps, with its pressure corrected to DFT's, to 45% of their starting temperature, and then to 300 K in a few ps. r²SCAN+rVV10 then relaxed each glass's atoms and volume at 0 K. Springs kept the hot anions from pairing. So fast a quench leaves more disorder than a real glass has, and the composition may really crystallise or unmix. VASP then calculated the cells in r²SCAN+rVV10 at one k-point, without spin. A cell counts as relaxed if no force is over 0.15 eV/Å. A learned potential proposes how the ions follow a strain or a field, and directions in which it slides are pinned. That can leave one cell's modulus a fifth too high. The moduli are Voigt's averages, an upper bound. Neighbours are counted within 1.32 times the cation's usual distance to its three nearest anions, and their means are over the cations. The mean bond length averages each kind of bond's median. The formation energy is from the elements' crystals and molecules, whose runs had their own cutoff and k-meshes, with no correction. The electrons' responses are plain r²SCAN's. The spectrum is of independent electrons on a finer mesh, with the empty bands raised by HSE06's shift. Tauc's line is fitted where α is 30,000 to 100,000 per cm, and no gap is given where it ends well below the cells' lowest transitions. The index is at 633 nm, from ε∞ in a finite field, with that spectrum's dispersion.", "check_against_measurements": {"summary": "Against measurements on dense films and bulk glasses of oxides and oxynitrides, this method's mean error, and its root-mean-square error in a change, were: density 1% low and 5% (45 cases); Young's modulus 18% low and 21% (29 cases); index 1% high and 3% (34 cases); dielectric constant κ 3% low and 37% (76 cases); Tauc gap 13% low and 23% (31 cases, and 1 with no value). Over amorphous materials of all sorts, they were 1% high and 2% for 50 bond lengths, and 1% high and 13% for 53 coordination numbers. No formation energy or thermal conductivity was compared.", "properties": {"density": {"bar": "met", "least_change_taken_as_resolved": "12%"}, "Young's modulus": {"bar": "missed, with an error in a change of 21% (23% among films), against a bar of 11% and 64% for predicting no change", "least_change_taken_as_resolved": "26%"}, "refractive index": {"bar": "missed, with an error in a change of 4.1% among films, against a bar of 3.5% and 19% for predicting no change", "least_change_taken_as_resolved": "7%"}, "dielectric constant κ": {"bar": "missed, with an error in a change of 37% (45% among films), against a bar of 15% and 90% for predicting no change", "least_change_taken_as_resolved": "57%"}, "Tauc gap": {"bar": "missed, with an error in a change of 23%, against a bar of 9% and 39% for predicting no change", "least_change_taken_as_resolved": "26%"}, "mean bond length": {"bar": "missed, with an error in a change of 2.7% among films, against a bar of 2% and 22% for predicting no change", "least_change_taken_as_resolved": "4%"}, "mean coordination number": {"bar": "missed, with an error in a change of 13% (15% among films), against a bar of 10% and 69% for predicting no change", "least_change_taken_as_resolved": "17%"}}}, "density_g_per_cm3": {"mean": 2.759, "standard_error": 0.045, "cells": 6}, "youngs_modulus_gpa": {"mean": 69.285, "standard_error": 5.685, "cells": 5}, "refractive_index": {"mean": 1.66, "standard_error": 0.011, "cells": 4}, "static_dielectric_constant": {"mean": 8.455, "standard_error": 0.161, "cells": 4}, "tauc_gap_ev": {"mean": 4.512, "standard_error": 0.359, "cells": 4}, "mean_coordination": {"mean": 4.881, "standard_error": 0.051, "cells": 6}, "mean_bond_length_angstrom": {"mean": 2.009, "standard_error": 0.007, "cells": 6}, "formation_energy_ev_per_atom": {"mean": -3.171, "standard_error": 0.005, "cells": 6}, "reuss_lower_bound_on_youngs_modulus_gpa": 60.819, "neighbours": {"Ca": {"O": {"number": 6.131, "median_distance_angstrom": 2.396}}, "O": {"Ca": {"number": 1.392, "median_distance_angstrom": 2.396}, "Si": {"number": 1.357, "median_distance_angstrom": 1.629}, "Ti": {"number": 0.246, "median_distance_angstrom": 1.917}}, "Si": {"O": {"number": 4.016, "median_distance_angstrom": 1.629}}, "Ti": {"O": {"number": 5.056, "median_distance_angstrom": 1.917}}}, "spectrum": {"note": "Near and below the gap it includes the defect states that so fast a quench leaves.", "photon_energy_ev": [3.5, 4.0, 4.5, 5.0, 5.5, 6.0, 6.5, 7.0, 7.5], "epsilon_2": [0.0, 0.0, 0.003, 0.041, 0.144, 0.381, 0.581, 0.652, 0.806]}, "notes_on_the_results": {"remarks": ["Cell 6 gave no elastic constants. They came out unstable, which this method's noise can cause.", "HSE06's highest filled and lowest empty levels at Γ, which may be a defect's, lie 4.86, 4.97, 4.45, 4.22 eV apart in the cells. It puts the six levels on each side of the gap 1.33 eV further apart, on average, than r²SCAN does.", "Tauc's line is fitted to the cells' mean r²SCAN spectrum of independent electrons, raised by that much, where α is 30,000 to 100,000 cm⁻¹. α first reaches 10,000 cm⁻¹ at 5.15 eV and 100,000 cm⁻¹ at 6.45 eV.", "The cells' own indices are 1.647, 1.641, 1.666, 1.687, and those cells' mean density is 2.812 g/cm³."]}, "run_times": ["melt and quench on the learned potential PET-MAD-S 1.6 (with VASP's single points, to correct its pressure), 6 runs (97 to 100 atoms): 8,106 to 11,166 s each on 4 vCPUs (AMD EPYC).", "r²SCAN+rVV10 relaxation in VASP, 6 runs (97 to 100 atoms): 982 to 2,133 s each on 16 vCPUs (AMD EPYC, Intel Xeon).", "r²SCAN response to a field in VASP, 4 runs (100 atoms): 1,685 to 3,019 s each on 16 vCPUs (AMD EPYC).", "r²SCAN response to a field in VASP (again, by damped steps, as the Born charges had missed their sum rule) (100 atoms): 2,146 s on 16 vCPUs (AMD EPYC).", "r²SCAN+rVV10 force constants in VASP, 4 runs (100 atoms): 507 to 1,466 s each on 16 vCPUs (AMD EPYC, Intel Xeon).", "r²SCAN+rVV10 elastic constants in VASP, 5 runs (100 atoms): 926 to 2,745 s each on 16 vCPUs (AMD EPYC, Intel Xeon).", "HSE06 levels in VASP, 4 runs (100 atoms): 237 to 307 s each on 16 vCPUs (AMD EPYC).", "r²SCAN optical spectrum in VASP, 4 runs (100 atoms): 692 to 1,060 s each on 16 vCPUs (AMD EPYC).", "r²SCAN+rVV10 elastic constants in VASP, with no result: 1,013 s on 16 vCPUs (AMD EPYC)."]}